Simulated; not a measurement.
{"fragment": "SiHCl3", "formula": "SiHCl3", "face": "PtSi(011)", "about": "Part of a network of reactions for the thermal atomic layer deposition of PtSi on itself. The slab was cut from the crystal at rev-vdW-DF2's lattice (a = 5.657, b = 3.626, c = 5.967 Å), and is 8.2 Å thick, with its lowest 50% of atoms held and Si outermost. In rev-vdW-DF2 it had the lowest surface energy of 37 endings of 9 low-index faces that aren't polar, each in its smallest cell, at chemical potentials midway between those of the film's equilibria with its two neighbouring solids. In rev-vdW-DF2's tests of this slab with Cl, CO and an adatom, a finer k-mesh than the energies' moved an energy of adsorption by up to 0.02 eV (1.4%), and more held layers by 0.11 eV (9.7%), where the percentages are of those energies' mean size.", "method": "Plane-wave PAW DFT. rev-vdW-DF2 made the structures and vibrations, from starts that learned potentials proposed, and r²SCAN+rVV10, optB88-vdW and RPBE are single points on those structures. optB88-vdW is close kin to rev-vdW-DF2, so their agreement shows little, and RPBE has no dispersion, so it binds large fragments too weakly. A star marks what is adsorbed. Each fragment is alone in its cell on a clean face, where a film that grows is crowded and rough. Energies are electronic, with no zero-point energy unless they say so. The slab is Pt48Si48, with its lowest 48 atoms held, in a cell of 1.58 nm² by 27.5 Å, with a dipole correction. Its k-mesh is 2×2 shifted for structures and 2×2 shifted for energies, which are extrapolated from a Gaussian smearing of 0.2 eV. Each energy had a search for lower electronic states. rev-vdW-DF2's also tested for a magnet, and the other methods have spin only where it found one. Free molecules and solids were relaxed in rev-vdW-DF2 too, in cells and meshes of their own, and each method has one cutoff for them and the slab. Atoms count as bonded within 1.22 times the sum of their covalent radii plus 0.1 Å, and hollows of different stacking aren't told apart. Wavenumbers are with the slab held still, so by the reduced mass the stretch of a bond to one of its atoms is too low, by up to about half where that atom is much the lighter.", "search": "The learned potential PET-MAD relaxed 112 starts, which were made by bringing the free molecule down onto the face, so a form that lies behind a barrier isn't among them. It then tried 64 changes to the lowest. Another learned potential relaxed 144 more starts. DFT relaxed 5 of the proposed structures.", "known_errors": ["Against 9 binding energies of H, O and small molecules on Ru, Rh and Ir, derived from measurements, the mean absolute error was 0.33 eV (29% of the mean size) in rev-vdW-DF2, 0.49 (43%) in r²SCAN+rVV10, 0.33 (29%) in optB88-vdW and 0.29 (25%) in RPBE. In rev-vdW-DF2, all of them were too strong. RPBE's error is mostly that of NH₃ and two alkanes, which it binds too weakly or not at all. In rev-vdW-DF2, 7 differences between them of over 0.2 eV (0.61 on average) were 25% off, and 100% had the right sign. So rev-vdW-DF2 missed our pass mark (0.2 eV and 25%, with differences under 50% off and 85% right in sign). Trends between faces are barely tested. No measured case had a halogen, a precursor or a large ligand, or was on Mo or a compound.", "A random 75 early fragments were searched again, about three times as hard and from another seed. In rev-vdW-DF2 that found a state over 0.1 eV lower (3% of a mean formation energy) in 6 of them, by at most 0.8 eV. The larger ones among them had had about 50 to 65 starts on PET-MAD, where later ones have 112."], "adsorption_energy_eV": {"reaction": "SiHCl3(g) → SiHCl3*", "rev-vdW-DF2": -0.37, "r²SCAN+rVV10": -0.42, "optB88-vdW": -0.49, "RPBE": 0.23, "range": "0.72 eV, 191% of their mean size (0.12 eV without RPBE)", "signs": "differ, but only by RPBE's"}, "formation_energy_eV": {"reaction": "3 HCl(g) + SiH4(g) → SiHCl3* + 3 H2(g)", "rev-vdW-DF2": -2.79, "r²SCAN+rVV10": -2.96, "optB88-vdW": -2.99, "RPBE": -1.91, "range": "1.08 eV, 41% of their mean size (0.20 eV without RPBE)", "signs": "agree"}, "desorption": {"about": "Whole, by detailed balance with an ideal gas, assuming that every collision sticks with no barrier, on 15 sites a nm². It may react sooner. The adsorbate's atoms vibrate harmonically on a rigid slab, with imaginary modes and those under 50 cm⁻¹ raised to that, which understates the entropy of what is loosely bound.", "°C": [200, 300, 400], "rev-vdW-DF2_zero_point_change_on_adsorbing_eV": 0.02, "free_energy_of_adsorption_at_10_Pa_eV": {"rev-vdW-DF2": [0.82, 1.05, 1.28], "r²SCAN+rVV10": [0.77, 1.0, 1.23], "optB88-vdW": [0.7, 0.93, 1.16]}, "log10_rate_constant_per_s": {"rev-vdW-DF2": [12.6, 13.0, 13.4], "r²SCAN+rVV10": [12.1, 12.6, 13.0], "optB88-vdW": [11.3, 12.0, 12.5], "range": [1.3, 1.0, 0.9]}, "unbound_at_this_structure_or_too_weakly_bound_for_a_rate_in": ["RPBE"]}, "in_rev-vdW-DF2": {"bonded": "no bond to the slab", "bonds_to_the_slab_Å": "none, and the nearest contact is 3.79 Å", "own_bonds_Å": {"Cl1–Si2": 2.04, "Si2–H3": 1.48, "Si2–Cl4": 2.04, "Si2–Cl5": 2.05}, "bader_charge_e": -0.04, "bader_charges_e": {"Cl1": -0.74, "Si2": 2.8, "H3": -0.61, "Cl4": -0.74, "Cl5": -0.74}, "work_function_eV": {"clean": 5.07, "with_it": 4.83}, "largest_move_of_a_slab_atom_Å": 0.01, "wavenumbers_cm-1": "7 16 21 37 38 41 164 164 235 467 561 564 765 768 2235", "structure_Å": "Cl1 0.00 0.00 2.75; Si2 -1.74 -0.61 3.64; H3 -1.51 -0.80 5.09; Cl4 -2.36 -2.37 2.81; Cl5 -3.18 0.82 3.37"}, "run_times": ["a search for a fragment's poses with the learned potential PET-MAD (101 atoms): 455 s on 16 vCPUs (AMD EPYC).", "relaxations with a learned potential, and not DFT (101 atoms): 17 s on one shared H100.", "rev-vdW-DF2 relaxation of a slab, 6 runs (96 to 101 atoms): 43 to 848 s each on 16 vCPUs (AMD EPYC, Intel Xeon).", "rev-vdW-DF2 single point on a slab, with a search for lower electronic states, 3 runs (96 to 101 atoms): 36 to 480 s each on 16 vCPUs (AMD EPYC, Intel Xeon).", "r²SCAN+rVV10 single point on a slab, with a search for lower electronic states, 2 runs (96 to 101 atoms): 139 to 388 s each on 16 vCPUs (AMD EPYC, Intel Xeon).", "optB88-vdW single point on a slab, with a search for lower electronic states, 2 runs (96 to 101 atoms): 39 to 148 s each on 16 vCPUs (AMD EPYC, Intel Xeon).", "RPBE single point on a slab, with a search for lower electronic states, 2 runs (96 to 101 atoms): 25 to 29 s each on 16 vCPUs (AMD EPYC).", "rev-vdW-DF2 force constants of an adsorbate by finite differences in the DFT code (101 atoms): 1,745 s on 16 vCPUs (Intel Xeon)."]}